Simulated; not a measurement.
{"formula": "Na2CoTe2F", "space_group": "P-3m1", "property": "Bader charges", "method": {"name": "r²SCAN, with Bader's analysis of the density", "program": "our DFT code", "known_error": "In our tests on over 100 crystals, our DFT code's and VASP's mean charges of an element differed by 0.01 e in the median, and by about 0.3 e at most, in perchlorates, where our DFT code's match a calculation with all the electrons."}, "notes": ["Sites are numbered by element in the order of the structure's list, and are given only where an element's atoms differ by 0.05 e or more.", "A Bader charge is not an oxidation state: in a salt it's usually smaller, and in an alloy it also counts how the atoms share the space.", "Our own script averages the atoms' charges, and gives any maximum of the density on a bond between two like atoms of a non-metal or metalloid to those atoms.", "Electrons between the atoms, as in an electride, count as an atom's unless the density has a maximum there.", "The values leave out spin–orbit coupling.", "The remaining notes are on the crystal's structure and ground state.", "r²SCAN puts the magnetic metals Cr, Fe and Co too low in energy beside many of their compounds, so this crystal's energy above the hull may be too high."], "caution": "The crystal's structure or ground state is in some doubt; see the notes after the results.", "values": {"mean_charges_e": {"Na": 0.86, "Co": 0.27, "Te": -0.54, "F": -0.92}, "charges_of_unlike_sites_e": {"Na1": 0.9, "Na2": 0.83, "Na3": 0.87}, "mean_basin_volumes_Å3": {"Na": 9.8, "Co": 11.9, "Te": 34.7, "F": 20.0}}, "structure": {"cell": {"a": 3.797, "c": 19.369}, "sites": [["Na", "1a", 0, 0, 0], ["Na", "1b", 0, 0, 0.5], ["Na", "2d", "1/3", "2/3", 0.1181], ["Co", "2d", "1/3", "2/3", 0.6912], ["Te", "2c", 0, 0, 0.2396], ["Te", "2d", "1/3", "2/3", 0.3781], ["F", "2d", "1/3", "2/3", 0.942]], "relaxed_in": "r²SCAN", "starting_structure": "a calculated one, made by putting other elements into a structure from the Materials Project or the Crystallography Open Database and relaxing it with the learned potential PET-OMat"}, "ground_state": {"method": "r²SCAN", "program": "our DFT code", "energy_above_hull_meV_per_atom": 120, "magnetic_order": "none"}, "notes_on_the_results": {"notes": ["The remaining notes are on the crystal's structure and ground state.", "The ground state's bands, in r²SCAN, touch or overlap only slightly, and that functional can close a real gap.", "Spin–orbit coupling takes the ground state's density of states at the Fermi level from 0.15 to 0.19 per eV per atom."]}, "run_times": {"this_property": ["Our DFT code, r²SCAN single point with Bader charges (12 atoms, 441 k-points): 55 s on 4 vCPUs (Intel Xeon)."]}}